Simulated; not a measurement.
{"formula": "Al17O21N3", "space_group": "P1", "property": "point defect", "of": {"defect": "S on N's site", "site": ["N", "1a", 0.4823, 0.2355, 0.5063]}, "method": {"name": "HSE06 supercell at one k-point, with the atoms held where r²SCAN left them after a search in PBEsol, and corrected for its size", "program": "VASP 6.6.1, with our DFT code for the band gap and the permittivities, and pydefect 0.10.1 for the correction"}, "notes": ["Only the nearest neighbours are listed, so longer bonds may be left out.", "The remaining notes are on the crystal's structure and ground state.", "The gap in r²SCAN is typically 20 to 30% too narrow, by our tests."], "caution": "Some of these results are doubtful; see the notes after them.", "structure": {"cell": {"a": 5.656, "b": 7.923, "c": 9.643, "alpha": 66.24, "beta": 73, "gamma": 89.6}, "sites": [["Al", "1a", 0, 0, 0], ["Al", "1a", 0.0035, 0.9971, 0.5058], ["Al", "1a", 0.0824, 0.7012, 0.8335], ["Al", "1a", 0.1705, 0.1707, 0.6706], ["Al", "1a", 0.1809, 0.6571, 0.1637], ["Al", "1a", 0.2632, 0.6252, 0.5082], ["Al", "1a", 0.3358, 0.3366, 0.8489], ["Al", "1a", 0.3517, 0.3309, 0.3306], ["Al", "1a", 0.419, 0.0327, 0.1677], ["Al", "1a", 0.5026, 0.9963, 0.5072], ["Al", "1a", 0.5951, 0.9652, 0.8413], ["Al", "1a", 0.6521, 0.6619, 0.6833], ["Al", "1a", 0.6692, 0.6589, 0.1627], ["Al", "1a", 0.744, 0.3687, 0.505], ["Al", "1a", 0.8243, 0.3295, 0.8465], ["Al", "1a", 0.8287, 0.8228, 0.3447], ["Al", "1a", 0.9233, 0.294, 0.1779], ["O", "1a", 0.0096, 0.2475, 0.0021], ["O", "1a", 0.0145, 0.2391, 0.5029], ["O", "1a", 0.1456, 0.904, 0.1723], ["O", "1a", 0.1682, 0.4164, 0.1891], ["O", "1a", 0.1678, 0.4046, 0.6833], ["O", "1a", 0.1694, 0.9242, 0.6612], ["O", "1a", 0.3206, 0.089, 0.843], ["O", "1a", 0.3272, 0.0814, 0.3427], ["O", "1a", 0.338, 0.5754, 0.8327], ["O", "1a", 0.3429, 0.5828, 0.3256], ["O", "1a", 0.4944, 0.7577, 0.0202], ["O", "1a", 0.504, 0.2407, 0.9958], ["O", "1a", 0.6619, 0.4175, 0.6837], ["O", "1a", 0.6679, 0.4205, 0.1813], ["O", "1a", 0.6804, 0.9111, 0.6662], ["O", "1a", 0.6897, 0.9046, 0.1726], ["O", "1a", 0.8415, 0.0676, 0.3468], ["O", "1a", 0.8399, 0.5764, 0.8219], ["O", "1a", 0.8477, 0.5951, 0.326], ["O", "1a", 0.9982, 0.7589, 0.5003], ["O", "1a", 1.0001, 0.7455, 0.0138], ["N", "1a", 0.4823, 0.2355, 0.5063], ["N", "1a", 0.5239, 0.7585, 0.506], ["N", "1a", 0.8615, 0.0944, 0.8359]], "relaxed_in": "r²SCAN", "starting_structure": "a calculated one from the Materials Project"}, "values": {"host_band_gap_eV": 5.87, "stable_charges": [1, 0, -1], "further_charges_may_be_stable": true, "transition_levels": [{"charges": "+1/0", "above_valence_band_eV": 4.65, "below_conduction_band_eV": 1.21}, {"charges": "0/-1", "above_valence_band_eV": 5.12, "below_conduction_band_eV": 0.75}]}, "ground_state": {"method": "r²SCAN", "program": "our DFT code", "energy_above_hull_meV_per_atom": 52, "magnetic_order": "none"}, "notes_on_the_results": {"notes": ["Charges from +1 to −1 were calculated, in a supercell of 82 atoms whose images lie 9.6 Å apart. There, at one mean-value k-point, away from Γ, VASP relaxed 13 defect structures with PBEsol, and then, with r²SCAN, the best at each charge that the defect held. A relaxation stops, often at its first step in the second functional, once it is predicted to gain under 4 meV more in the first or 8 meV in the second, and that gain is counted. One that runs out of steps may have up to 50 meV left. The size correction (after Kumagai and Oba) uses a static permittivity of 8.9 to 9.5 by axis. Of three sites it is on the one that is lowest at a charge of +1, by 0.26 and 0.26 eV in PBEsol. Its other charges were started only there, and on another site its levels may differ.", "VASP then ran HSE06 on three of the defect's structures and on the perfect cell, with the atoms held. Those are the states that were stable in r²SCAN or might become so, and the hybrid hasn't tested any other charge. The valence-band top is the perfect cell's highest level, moved by r²SCAN's step from its k-point to the true top, and the gap of 5.9 eV is HSE06's by our DFT code.", "As the Fermi level rises through the gap, the defect's charge goes from +1 to 0, then −1. (+1/0) lies 4.65 eV above the valence-band top and 1.21 eV below the conduction-band bottom. (0/−1) lies 5.12 eV above the valence-band top and 0.75 eV below the conduction-band bottom.", "Counting from the valence-band top, the study from r²SCAN's energies, in the same gap, has (+1/0) at 3.97 eV. That study's energy at a charge of 0 isn't plain r²SCAN's, whose self-interaction tends to spread a carrier. The trapped electron's energy is taken from its orbital, as calculated in the same structure without that carrier. Not all of that study's levels are settled.", "At a charge of +1, it has 4 Al at 2.12 to 2.23 Å, where N had 4 Al at 1.82 to 1.92 Å. At a charge of 0, with one unpaired electron and 31% of the atoms' spin on one Al, it has 4 Al at 2.22 to 2.26 Å, where N had 4 Al at 1.82 to 1.92 Å, and lies 0.3 Å off the site, and one Al atom has moved 0.7 Å away from the defect's site. At a charge of −1, it has 4 Al at 2.21 to 2.32 Å, where N had 4 Al at 1.82 to 1.92 Å, and lies 0.3 Å off the site, and one Al atom has moved 0.8 Å away from the defect's site.", "With self-interaction taken out, the study in r²SCAN traps an electron 1.90 eV from the conduction-band bottom, at a charge of 0. Methods can differ by half an eV or more on such a carrier, even on one structure.", "No starting structure put a second electron into the first one's distortion, so a state with two may lie lower than any here, which would deepen its level or add one.", "HSE06 often makes so wide a gap too narrow, by a few tenths of an eV or, in the widest, by over 2 eV, so levels may lie further from one edge or both than is given, and one just inside the true gap may be missed."], "on_the_method": {"known_error": "Twenty donors' levels were 0.13 eV from measured ones on average, but the eight deeper than 0.1 eV were 0.3 off and the worst 1.2."}}, "run_times": {"this_property": ["Our DFT code, r²SCAN single point (41 atoms, 36 k-points): 31 s on 4 vCPUs (Intel Xeon 6975P-C).", "Our DFT code, HSE06 single point with band energies (41 atoms, 16 k-points, bands at 2 k-points): 3.2 min on 16 vCPUs (AMD EPYC).", "Our DFT code, r²SCAN single point with band energies (41 atoms, 54 k-points, bands at 4 k-points): 38 s on 4 vCPUs (AMD EPYC 9R45).", "Our DFT code, r²SCAN DFPT Γ-point phonons, permittivity and Born charges with their ground state (41 atoms, 36 k-points, further k-points of its own for the field's response): 2.4 min on 16 vCPUs (AMD EPYC).", "pydefect, finite-size charge corrections, 19 runs: 2 to 3 s each on 4 vCPUs, summing to 49 s.", "Its runs, timed or not, include those on the perfect crystal, and the semilocal search for the defect's structures."]}}